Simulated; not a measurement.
{"formula": "V3MoGa2C2", "space_group": "P3m1", "property": "plasma frequency and Fermi velocity", "method": {"name": "r²SCAN", "program": "The DFT code and BoltzTraP2 26.3.1", "known_error": "In our tests on 28 metals, its plasma frequencies missed the measured ones by 13% in the median and were mostly too high, most of all in the magnets Fe and FeSn, at 1.7 and 2.6 times the measured."}, "notes": ["BoltzTraP2 interpolated the bands from 236 irreducible k-points. The sums over the Fermi surface are at 300 K, without spin–orbit coupling. The plasma frequency is Drude's, unscreened. All electrons are taken to have one mean free path λ, which isn't calculated. Correlations that make electrons heavier are left out.", "These are the figures of the magnetic order that is given, and can change much with that order."], "caution": "The crystal's structure or ground state is in some doubt; see the notes after the results.", "values": {"plasma_frequency_eV": 3.84, "rms_fermi_velocity_1e5_m_per_s": 3.66, "resistivity_times_mean_free_path_1e-16_ohm_m2": 13.3, "lowest_plasma_frequency_eV": 1.82, "highest_plasma_frequency_eV": 4.52, "resistivity_times_mean_free_path_along_best_axis_1e-16_ohm_m2": 9.93, "resistivity_times_mean_free_path_along_worst_axis_1e-16_ohm_m2": 42.4, "spin_polarisation_of_current_percent": 0}, "structure": {"cell": {"a": 2.955, "c": 12.846}, "sites": [["V", "1a", 0, 0, 0], ["V", "1a", 0, 0, 0.3232], ["V", "1b", "1/3", "2/3", 0.4919], ["Mo", "1b", "1/3", "2/3", 0.8211], ["Ga", "1a", 0, 0, 0.6533], ["Ga", "1b", "1/3", "2/3", 0.1614], ["C", "1c", "2/3", "1/3", 0.4075], ["C", "1c", "2/3", "1/3", 0.9174]], "relaxed_in": "r²SCAN", "starting_structure": "a calculated one from the Open Quantum Materials Database"}, "ground_state": {"method": "r²SCAN", "program": "dft", "energy_above_hull_meV_per_atom": 25, "magnetic_order": "ferromagnetic", "kind_of_order_is_decided_in_this_method": false}, "notes_on_the_results": {"notes": ["The plasma frequency is 4.52 eV in the ab plane and 1.82 along c, with a root mean square of 3.84.", "The resistivity times λ is 9.93 × 10⁻¹⁶ Ω m² in the ab plane and 42.4 along c, with a harmonic mean of 13.3.", "The mean plasma frequency is 2.71 eV for the majority spin and 2.72 eV for the minority spin, which add in squares. In these sums the two spins have 0.28 and 0.23 states per eV and atom, with root-mean-square velocities of 3.51 and 3.83 × 10⁵ m/s. With one relaxation time, the current's spin polarisation is 0%.", "The remaining notes are on the crystal's structure and ground state.", "The magnetic order is undecided, since the lowest states are too close to rank with confidence. DFT often gives a metal weak moments that the real one lacks, so this one's may not be real."]}, "run_times": {"this_property": ["r²SCAN single point with band energies, 3 runs (8 atoms, 972 k-points, spin-polarised): from 16 s (bands at 101 k-points) to 29 s (bands at 320 k-points) on 16 vCPUs (AMD EPYC), summing to 65 s.", "BoltzTraP2, band interpolation and Boltzmann transport, 2 runs (8 atoms, 14 bands): 8 s (101 irreducible k-points) and 9 s (236 irreducible k-points) on 4 vCPUs (AMD EPYC).", "Together these used 18 vCPU-minutes."]}}